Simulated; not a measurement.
{"formula": "CoPd2Cu", "space_group": "R-3m", "property": "relaxed structure and formation energy", "method": {"name": "r²SCAN", "program": "dft", "known_error": "On magnetic metals in our tests, it missed measured formation enthalpies by 0.08 eV per atom and volumes by 2% on average. Its competing phases and elements may have used any of our builds. Put on one zero, their energies agreed within 0.13 meV per atom in nine of ten, but about one magnetic run in fifty ended in another state."}, "notes": ["A learned potential took the relaxation's first steps, and DFT finished it. No distortion of lower symmetry was looked for, except any that an order of spins or orbitals brings, so the crystal may be unstable against one.", "The hull is built from a list of measured and predicted phases of these elements, in the same method. Most of those were relaxed by a learned potential and then loosely by DFT, which in a few left the potential's cell as it was.", "In our tests the cohesive energies of 22 transition metals missed by 0.4 eV per atom on average, and a compound carries its elements' errors in proportion.", "The states at the Fermi level are averaged over about 0.1 eV.", "The formation energy is relative to ferromagnetic fcc Co (lower in r²SCAN than its usual form), fcc Pd (ferromagnetic in r²SCAN, unlike the real metal; the moments lower that metal by about 10 meV per Pd atom) and fcc Cu.", "r²SCAN puts the magnetic metals Cr, Fe and Co too low in energy beside many of their compounds, so one that has been made can seem unstable, most of all where that element is among its competing phases. In our tests, the formation energies of CoSb, Co₂P, Zr₂Co, HfCo₂, FeGe, FeSi and Cr₃Si lay about 0.1 to 0.2 eV per atom above measured ones, but those of Pt's alloys with Cr or Fe (CrPt₃, FePt, FePt₃ and Fe₃Pt) lay about as far below.", "r²SCAN can give a metal moments that are too large, or that the real one lacks, and can choose the wrong order."], "values": {"formation_energy_eV_per_atom": 0.019, "energy_above_hull_meV_per_atom": 90, "cohesive_energy_eV_per_atom": 4.19, "band_gap_eV": 0.0, "states_at_fermi_level_per_eV_per_atom": 0.85, "unenhanced_sommerfeld_coefficient_mJ_per_K2_per_mol_of_atoms": 2.01, "density_g_per_cm3": 10.47, "volume_Å3_per_atom": 13.3, "magnetic_order": "ferromagnetic", "kind_of_order_is_decided_in_this_method": true, "net_moment_μB_per_formula_unit": 2.48, "dimensions_of_bonding": 3, "is_polar": false, "nearest_neighbours_Å": {"Co–Pd": 2.62, "Pd–Cu": 2.64}, "neighbours": {"Co": "6 Pd at 2.62 Å and 6 Co at 2.69 Å [cuboctahedron]", "Pd": "3 Co at 2.62 Å, 3 Cu at 2.64 Å and 6 Pd at 2.69 Å [cuboctahedron]", "Cu": "6 Pd at 2.64 Å and 6 Cu at 2.69 Å [cuboctahedron]"}, "lowest_mixture_of_other_formulas": [{"formula": "PdCu", "space_group": "Pm-3m", "share_of_atoms": 0.5, "formation_energy_eV_per_atom": -0.124, "structure_is_from": "the Materials Project"}, {"formula": "CoPd2", "space_group": "I4/mmm", "share_of_atoms": 0.375, "formation_energy_eV_per_atom": -0.025, "structure_is_from": "Alexandria"}, {"formula": "Co", "share_of_atoms": 0.125}], "energy_above_that_mixture_meV_per_atom": 90}, "structure": {"cell": {"a": 2.689, "c": 25.488}, "sites": [["Co", "3a", 0, 0, 0], ["Pd", "6c", 0, 0, 0.2506], ["Cu", "3b", 0, 0, 0.5]], "relaxed_in": "r²SCAN", "before_relaxation": {"source": "a calculated one from the Alexandria database", "space_group": "R-3m", "cell": {"a": 2.724, "c": 25.612}, "sites": [["Co", "3a", 0, 0, 0], ["Pd", "6c", 0, 0, 0.2511], ["Cu", "3b", 0, 0, 0.5]]}}, "notes_on_the_results": {"notes": ["Another structure of this formula, one built by analogy with a form of MnPd₂Cu, in space group Fm-3m, lies 73 meV per atom below the crystal. That structure has a formation energy of −0.054 eV per atom and 13.4 Å³ per atom, and is listed with 4 atoms in its primitive cell. On its own mesh of k-points, that structure's gap is zero in r²SCAN."]}, "run_times": {"relaxation_and_ground_state": ["The learned potential PET-OMat, first guess at the structure, which DFT may not use (4 atoms): 9 s on 4 vCPUs (Intel Xeon).", "r²SCAN single point, 6 runs: from 8 s (4 atoms, 196 k-points, spin-polarised) to 22 s (8 atoms, 512 k-points, spin-polarised, light settings) on 4 vCPUs (Intel Xeon), summing to 80 s.", "r²SCAN single point, 8 runs (spin-polarised): from 13 s (8 atoms, 792 k-points) to 2.0 min (16 atoms, 480 k-points) on 16 vCPUs, summing to 7.2 min.", "r²SCAN relaxation (4 atoms, 784 k-points, spin-polarised, 6 steps): 25 s on 4 vCPUs (Intel Xeon).", "r²SCAN relaxation, 7 runs (spin-polarised): from 13 s (8 atoms, 336 k-points, 5 steps) to 80 s (4 atoms, 4,563 k-points, 6 steps) on 16 vCPUs, summing to 5.1 min.", "r²SCAN single point with band energies (4 atoms, 5,400 k-points, bands at 438 k-points, spin-polarised): 57 s on 16 vCPUs (Intel Xeon).", "Together these used 3.7 vCPU-hours."]}}